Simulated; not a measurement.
{"fragment": "H2", "formula": "H2", "covered_by": "N(CH3)2*, 4 in the cell, or 3.7 a nm²", "face": "RuAl(100)", "about": "Part of a network of reactions for the thermal atomic layer deposition of RuAl on itself. The slab was cut from the crystal at rev-vdW-DF2's lattice (a = 2.993 Å), and is 8.8 Å thick, with its lowest 57% of atoms held and Al outermost. In rev-vdW-DF2 it had the lowest surface energy of 8 endings of 5 low-index faces that aren't polar, each in its smallest cell, at chemical potentials midway between those of the film's equilibria with its two neighbouring solids. In rev-vdW-DF2's tests of this slab with Cl, CO and an adatom, a finer k-mesh than the energies' moved an energy of adsorption by up to 0.02 eV (0.9%), a wider cell (where the site was the same) by 0.02 eV (0.9%), and more held layers by 0.02 eV (1.2%), where the percentages are of those energies' mean size.", "method": "Plane-wave PAW DFT in our DFT code. rev-vdW-DF2 made the structures and vibrations, from starts that learned potentials proposed, and r²SCAN+rVV10, optB88-vdW and RPBE are single points on those structures. optB88-vdW is close kin to rev-vdW-DF2, so their agreement shows little. RPBE has no dispersion, so it binds large fragments too weakly, to the slab and to each other. A star marks what is adsorbed. Energies are electronic, with no zero-point energy unless they say so. PET-MAD ran with D3 dispersion. The slab is Al48Ru36, with its lowest 48 atoms held, in a cell of 1.07 nm² by 27.5 Å, with a dipole correction. Its k-mesh is 2×2 shifted for structures and 3×3 for energies, which are extrapolated from a Gaussian smearing of 0.2 eV. Each energy had a search for lower electronic states. rev-vdW-DF2's also tested for a magnet, and the other methods have spin only where it found one. In a bond or a structure the slab's atoms are marked (s) and the layer's (l), and z is from the slab's highest atom under the layer alone. Atoms count as bonded within 1.22 times the sum of their covalent radii plus 0.1 Å, and hollows of different stacking aren't told apart. Wavenumbers are with the slab held still, so by the reduced mass the stretch of a bond to one of its atoms is too low, by up to about half where that atom is much the lighter. The layer is held still too, so the stretch of a heavy atom's bond to one of its light atoms can be several times too low. The layer's copies are spectators, and whatever the equation names is added to them. Every structure has that same count, which stay whole on the slab but are arranged anew, and its energy is taken against the layer alone, as its own search arranged it, which needn't be the lowest way. What is added can squeeze the spectators into the rest of a small cell, which can cost more than on a wide face at this coverage. Only a metal atom that is added, bare or in a complex, may bond to spectators, and not if one of its ligands is their like. Any other bond to one counts as another species, and so as another step. Whether such a layer would form, or last at a process's temperature, isn't tested here.", "the_layer_alone_in_rev-vdW-DF2": {"copies_by_their_bonds": {"N to 2 Al": 3, "N to 1 Al": 1}}, "known_errors": ["Against 9 binding energies of H, O and small molecules on Ru, Rh and Ir, derived from measurements, the mean absolute error was 0.33 eV (29% of the mean size) in rev-vdW-DF2, 0.49 (43%) in r²SCAN+rVV10, 0.33 (29%) in optB88-vdW and 0.29 (25%) in RPBE. In rev-vdW-DF2, all of them were too strong. RPBE's error is mostly that of NH₃ and two alkanes, which it binds too weakly or not at all. In rev-vdW-DF2, 7 differences between them of over 0.2 eV (0.61 on average) were 25% off, and 100% had the right sign. So rev-vdW-DF2 missed our pass mark (0.2 eV and 25%, with differences under 50% off and 85% right in sign). Trends between faces are barely tested. No measured case had a halogen, a precursor or a large ligand, or was on Mo or a compound.", "That check is of clean faces. Among spectators only two values were checked, water's binding among O on Ru and CO's barrier to burning among O on Rh (with 0.44 of a layer, against the measured 0.5), and the mean absolute error was 0.18 eV (20% of the mean size) in rev-vdW-DF2, 0.33 (37%) in r²SCAN+rVV10, 0.18 (21%) in optB88-vdW and 0.27 (30%) in RPBE. These are too few for a pass.", "A lower arrangement may exist. A fragment that is no step's reactant has seldom had such a start.", "Of 161 random states and tops on covered faces, a search twice as long from another seed found one lower by over 0.1 eV for 29 (18%), by 1.12 eV at most, and only a higher one for 25. It found one for 1 of the 2 that had none.", "In 14 random cases with no spin in the narrower cells, VASP's r²SCAN+rVV10 gave the saddles' heights over their two ends within 0.008 eV of this program's on average (1.0% of their mean size), and 0.04 eV at worst."], "search": "The learned potential PET-MAD relaxed 56 starts, and then 32 changes to the lowest. The starts brought the free molecule down onto the layer or into a hole in it, or took its poses from the clean face, so a lower form may lie behind a barrier. Some were set aside, as it bonded to a spectator (4 starts). Another learned potential relaxed the lowest again. DFT relaxed 5 of the proposed structures.", "reaction": "H2(g) → H2*", "its_energy_eV": {"covered": {"rev-vdW-DF2": -0.06, "r²SCAN+rVV10": -0.05, "optB88-vdW": -0.08, "RPBE": 0.02, "range": "0.10 eV, of values near zero (0.03 eV without RPBE)", "signs": "too near zero to tell"}, "clean": {"rev-vdW-DF2": -0.05, "r²SCAN+rVV10": -0.04, "optB88-vdW": -0.06, "RPBE": 0.01}}, "rise_from_the_clean_face_eV": {"rev-vdW-DF2": -0.01, "r²SCAN+rVV10": 0.0, "optB88-vdW": -0.02, "RPBE": 0.02, "range": "0.04 eV, of values near zero (0.02 eV without RPBE)", "signs": "too near zero to tell"}, "in_rev-vdW-DF2": {"bonded": "it lies clear of the slab", "bonded_on_the_clean_face": "no bond to the slab", "bonds_to_the_slab_Å": "none, and the nearest contact is 4.30 Å", "own_bonds_Å": {"H1–H2": 0.75}, "bader_charge_e": -0.01, "bader_charges_e": {"H1": 0.0, "H2": -0.01}, "work_function_eV": {"the_layer_alone": 3.11, "with_it": 3.1}, "wavenumbers_cm-1": "51i 57 95 138 205 4278", "to_the_nearest_spectators_Å": ["H1–H(l) 2.71", "H1–C(l) 2.99", "H1–H(l) 3.54"], "structure_Å": "H1 0.00 0.00 3.83; H2 0.06 -0.38 4.48; H(l) -1.98 -1.61 2.95; C(l) 2.00 1.89 2.64; H(l) -3.19 1.28 3.01"}, "run_times": ["a search for a fragment's layers with the learned potential PET-MAD (156 atoms): 3,946 s on 16 vCPUs (AMD EPYC).", "anneals by molecular dynamics, and relaxations with a learned potential, and not DFT (120 atoms): 112 s on one shared H100.", "relaxations with a learned potential, and not DFT, 2 runs (120 to 122 atoms): 2 s each on one shared H100.", "rev-vdW-DF2 relaxation of a slab in our DFT code, 10 runs (120 to 122 atoms): 63 to 321 s each on 16 vCPUs (AMD EPYC, Intel Xeon).", "rev-vdW-DF2 single point on a slab in our DFT code, with a search for lower electronic states, 6 runs (120 to 122 atoms): 40 to 944 s each on 16 vCPUs (AMD EPYC, Intel Xeon).", "a search for a fragment's poses with the learned potential PET-MAD (86 atoms): 145 s on 16 vCPUs (AMD EPYC).", "a search for a fragment's poses among spectators with the learned potential PET-MAD (122 atoms): 625 s on 16 vCPUs (AMD EPYC).", "r²SCAN+rVV10 single point on a slab in our DFT code, with a search for lower electronic states, 3 runs (120 to 122 atoms): 183 to 267 s each on 16 vCPUs (Intel Xeon).", "optB88-vdW single point on a slab in our DFT code, with a search for lower electronic states, 3 runs (120 to 122 atoms): 45 to 108 s each on 16 vCPUs (AMD EPYC, Intel Xeon).", "RPBE single point on a slab in our DFT code, with a search for lower electronic states, 3 runs (120 to 122 atoms): 30 to 34 s each on 16 vCPUs (AMD EPYC).", "rev-vdW-DF2 force constants of an adsorbate by finite differences in our DFT code (122 atoms): 168 s on 16 vCPUs (AMD EPYC)."]}